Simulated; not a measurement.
{"material": "amorphous SiO₂/largely crystalline HfO₂ with an oxide layer of 50% Nd and 50% P", "family": "dipole layers between amorphous silica and largely crystalline hafnia", "design": {"dopant": "Nd", "codopant": "P", "share": 50}, "added_cations_1e14_per_cm2": {"Nd": 3.63, "P": 3.63}, "method": "Learned potentials made this structure. NEP89 quenched the two films, and PET-MAD relaxed them, and then, with every mass set to 25 u, melted the middle of the stack at 5000 K, held it at 3200 K for 4.5 ps, cooled it to 1400 K in 9 ps and then to 100 K, and relaxed it. r²SCAN in our DFT code at 500 eV (PAW, Γ point, dipole correction) then relaxed it for up to 12 steps, towards 0.12 eV/Å. Atoms tagged 0 stayed where the potentials put them, and those tagged 2 moved as one body. The undoped stacks' and crystalline oxides' values were calculated beforehand in our DFT code, with the same PAW files. A threshold shift is the vacuum step of a blank, which is the same stack with a layer of HfO₂, less this stack's. The learned potential is poor for open 4f shells, so it melted La in place of Nd, and only the DFT relaxation tells the two apart. There Nd is trivalent, with its 4f electrons held in the core, so their levels are left out of the gap. In trials with P alone, no chain of bonds joined the silica to the hafnia in 3 of 16 cells. The shift of such a cell is that of two separate faces with the oxide between them, and not of a bonded gate stack.", "check_against_measurements": "This method missed its check: for six elements, differences between mean shifts were 0.32 V off, where 0.25 was allowed and predicting no change gives 0.44. That supports a large change's direction, and not its size. The other quantities are unchecked. No measured shift was compared for Nd. No measured shift was compared for P.", "limits": "There is no silicon channel, gate metal or fixed charge, and the layer was put at the interface by hand. The potentials have no explicit long-range electrostatics. PET-MAD's energies favour large dipoles more than r²SCAN's do, so it probably exaggerates differences between layers. The slab's free faces can set its gap. The melt's height is fixed by an assumed volume for each oxide, which the added thickness mostly repeats.", "note": "This is one small glass. Its step scatters from glass to glass by 0.6 to 1.2 V, depending on the layer, so only the mean of many is a prediction. A state's shares are as our DFT code divides it among the atoms, and another division would give other shares.", "caution": "Some of these results are doubtful; see the notes after them.", "zero_of_the_shifts": "The blank only adds HfO₂ to HfO₂, which should shift nothing, yet its vacuum step lies 0.26 ± 0.05 V from that of the stack with no layer, for an unknown cause. So the zero of these shifts is unsure by about that much, and those from the blank were mostly more negative than the measured ones.", "threshold_shift_of_all_cells_V": {"mean": -0.519, "standard_error": 0.081, "cells": 128, "mean_from_the_stack_with_no_layer": -0.254}, "r2SCAN": {"vacuum_step_hafnia_less_silica_eV": -0.906, "slab_gap_eV": 4.351, "highest_filled_state_shares": {"O": 0.95, "Si": 0.0, "Hf": 0.05, "P": 0.0, "Nd": 0.0}, "lowest_empty_state_shares": {"O": 0.39, "Si": 0.0, "Hf": 0.55, "P": 0.0, "Nd": 0.06}, "threshold_shift_V": -0.384, "largest_force_left_eV_per_angstrom": 0.164, "dopants": {"Nd": {"effective_coordination_number": 4.81, "oxygen_bond_angstrom": 2.357, "share_of_its_oxygens_on_Si": 0.0, "share_of_its_oxygens_on_Hf": 0.78}, "P": {"effective_coordination_number": 3.96, "oxygen_bond_angstrom": 1.538, "share_of_its_oxygens_on_Si": 0.06, "share_of_its_oxygens_on_Hf": 0.69}}, "Si_O_Si_bridges": 46, "oxygens_on_one_Si": 4, "O_O_bonds": 0}, "structure_from_the_learned_potentials": {"cell_angstrom": [10.5, 10.5, 30.0], "elements": "O O O Si O Si Si Si Si O O O Si O O Si O O Si O Si O O Si O Si O Si O Si O O O O O Si O O Si O Si O O O O O O Si O O O O O O O Si O Si Si Si Si O Si O O O O O Si O O O O Hf O Hf Hf O O O O O O O O O Hf Hf O O O Hf O Hf O O O O Hf O Hf O O O Hf O Hf Hf O O O O Hf Hf Hf O Hf Hf O Hf O O O Hf Hf Hf O O O Hf O Hf O O O O O O O O Hf O O O O P P Nd O Nd O O O P O P O Nd O O Nd O O O O O O O", "tags": "101001111001011111000011000010001111110101010010000100011110101101010100221221221222211121211122222122112111212212211112111122121221112121111222111111111111111111111111", "positions_angstrom": [[2.885, 5.266, 10.317], [8.64, 5.703, 7.676], [2.353, 9.813, 9.295], [5.654, 4.928, 6.866], [6.681, 10.021, 8.975], [5.971, 0.927, 9.209], [0.617, 4.318, 12.097], [2.638, 6.358, 11.522], [1.596, 4.813, 9.393], [6.353, 4.644, 8.312], [8.553, 8.902, 7.557], [1.33, 2.906, 12.398], [1.719, 0.686, 8.656], [8.332, 1.017, 12.143], [6.002, 5.848, 10.691], [9.424, 10.389, 11.674], [4.603, 0.677, 10.045], [0.411, 0.489, 11.88], [2.967, 1.622, 6.087], [2.766, 3.223, 5.776], [8.082, 9.222, 9.055], [2.188, 3.916, 8.145], [7.442, 7.838, 9.718], [1.543, 1.583, 11.524], [8.873, 7.211, 5.528], [7.969, 4.474, 8.522], [9.904, 9.843, 5.516], [2.728, 4.519, 6.73], [9.846, 4.292, 13.054], [0.227, 0.651, 6.057], [0.451, 7.987, 6.898], [4.494, 1.259, 5.594], [6.86, 3.447, 12.058], [9.122, 9.899, 10.128], [8.2, 4.57, 10.121], [3.03, 8.331, 9.47], [1.494, 1.695, 9.905], [4.642, 8.029, 9.748], [8.563, 2.838, 6.134], [3.022, 1.248, 12.099], [8.208, 5.837, 6.105], [6.947, 1.835, 10.107], [2.876, 1.287, 7.682], [5.699, 1.082, 12.359], [8.455, 3.114, 7.748], [5.592, 3.574, 6.0], [1.538, 5.627, 12.481], [9.53, 8.482, 6.344], [0.432, 0.506, 7.673], [6.58, 5.996, 6.057], [1.726, 0.815, 5.395], [2.176, 7.693, 10.713], [4.114, 5.325, 6.991], [0.811, 6.047, 8.684], [7.326, 1.817, 5.719], [6.036, 7.471, 10.468], [3.94, 9.502, 12.078], [4.363, 0.488, 11.635], [4.664, 8.222, 12.775], [1.43, 6.865, 7.432], [6.996, 1.87, 11.725], [1.761, 5.754, 6.281], [7.176, 4.921, 11.371], [0.488, 4.272, 10.457], [8.563, 4.352, 5.449], [3.74, 6.202, 15.562], [5.712, 1.647, 7.833], [3.844, 6.837, 12.48], [5.797, 2.002, 6.262], [9.497, 9.062, 12.635], [2.737, 7.598, 8.062], [9.898, 2.016, 5.753], [8.19, 3.093, 22.791], [9.664, 10.092, 24.176], [6.855, 2.922, 18.806], [9.665, 3.092, 24.176], [1.826, 8.342, 23.073], [6.778, 8.352, 20.784], [0.46, 4.84, 24.544], [2.939, 6.592, 22.788], [3.037, 8.79, 16.829], [5.66, 6.594, 22.594], [8.518, 1.343, 24.604], [3.267, 4.842, 24.602], [8.188, 6.595, 22.792], [0.798, 4.059, 15.998], [5.82, 3.302, 20.444], [2.81, 1.24, 19.274], [0.459, 8.343, 24.547], [7.549, 4.104, 15.263], [5.659, 10.092, 22.595], [5.753, 10.049, 20.494], [9.173, 10.123, 19.178], [0.681, 6.562, 20.384], [0.413, 3.091, 22.588], [5.708, 1.342, 24.551], [2.942, 3.092, 22.788], [8.519, 8.344, 24.605], [4.413, 3.091, 24.178], [1.373, 10.118, 18.8], [7.077, 1.343, 23.08], [3.266, 1.343, 24.601], [2.942, 6.58, 19.936], [2.719, 1.549, 17.22], [7.078, 4.843, 23.078], [7.956, 0.64, 16.989], [7.983, 6.594, 20.103], [0.172, 10.136, 20.53], [0.41, 10.091, 22.589], [4.4, 1.943, 20.139], [0.411, 6.593, 22.589], [8.52, 4.845, 24.604], [8.686, 5.33, 14.226], [7.075, 8.344, 23.081], [1.829, 4.84, 23.073], [9.598, 1.566, 20.722], [2.629, 8.44, 18.87], [0.787, 2.531, 17.161], [9.644, 5.184, 20.046], [4.41, 10.092, 24.179], [3.938, 9.812, 19.688], [0.468, 0.827, 16.138], [1.473, 4.764, 21.011], [8.25, 1.431, 19.174], [1.827, 1.342, 23.072], [9.664, 6.593, 24.176], [9.529, 7.76, 20.529], [5.708, 4.841, 24.548], [1.639, 1.112, 20.946], [4.411, 6.591, 24.178], [5.663, 3.091, 22.594], [4.769, 7.718, 16.151], [4.682, 8.574, 14.332], [7.476, 5.486, 18.216], [3.266, 8.342, 24.6], [9.652, 2.672, 18.388], [0.459, 1.343, 24.544], [6.888, 1.314, 20.924], [1.552, 8.483, 20.851], [1.573, 2.875, 19.063], [0.13, 3.338, 20.388], [2.938, 10.092, 22.789], [8.188, 10.093, 22.792], [5.707, 8.342, 24.554], [6.389, 0.199, 18.681], [6.44, 0.307, 17.095], [3.744, 5.777, 18.874], [1.559, 6.123, 16.077], [7.656, 5.796, 12.636], [2.514, 0.083, 15.44], [0.804, 8.988, 14.569], [5.972, 9.475, 16.568], [7.051, 4.924, 20.973], [7.84, 6.57, 17.168], [4.454, 7.034, 18.217], [9.912, 8.516, 14.059], [2.864, 5.071, 17.875], [6.084, 3.851, 16.785], [5.602, 1.468, 16.581], [8.839, 8.961, 15.031], [9.813, 9.428, 17.099], [4.758, 4.793, 19.45], [8.12, 7.754, 18.116], [0.978, 7.314, 18.352], [9.043, 6.271, 16.271], [6.072, 8.136, 11.968], [6.598, 6.698, 16.249], [9.996, 6.988, 13.951]]}, "structure_after_r2SCAN": {"cell_angstrom": [10.5, 10.5, 30.0], "elements": "O O O Si O Si Si Si Si O O O Si O O Si O O Si O Si O O Si O Si O Si O Si O O O O O Si O O Si O Si O O O O O O Si O O O O O O O Si O Si Si Si Si O Si O O O O O Si O O O O Hf O Hf Hf O O O O O O O O O Hf Hf O O O Hf O Hf O O O O Hf O Hf O O O Hf O Hf Hf O O O O Hf Hf Hf O Hf Hf O Hf O O O Hf Hf Hf O O O Hf O Hf O O O O O O O O Hf O O O O P P Nd O Nd O O O P O P O Nd O O Nd O O O O O O O", "tags": "101001111001011111000011000010001111110101010010000100011110101101010100221221221222211121211122222122112111212212211112111122121221112121111222111111111111111111111111", "positions_angstrom": [[2.866, 5.248, 10.31], [8.64, 5.703, 7.676], [2.363, 9.813, 9.267], [5.654, 4.928, 6.866], [6.681, 10.021, 8.975], [5.97, 0.939, 9.206], [0.575, 4.309, 12.024], [2.587, 6.36, 11.48], [1.591, 4.804, 9.374], [6.353, 4.644, 8.312], [8.553, 8.902, 7.557], [1.449, 2.975, 12.367], [1.719, 0.686, 8.656], [8.25, 1.025, 12.162], [6.036, 5.83, 10.697], [9.357, 10.465, 11.63], [4.552, 0.828, 9.988], [0.319, 0.609, 11.924], [2.967, 1.622, 6.087], [2.766, 3.223, 5.776], [8.082, 9.222, 9.055], [2.188, 3.916, 8.145], [7.476, 7.836, 9.718], [1.527, 1.608, 11.532], [8.873, 7.211, 5.528], [7.969, 4.474, 8.522], [9.904, 9.843, 5.516], [2.728, 4.519, 6.73], [9.754, 4.171, 12.862], [0.227, 0.651, 6.057], [0.451, 7.987, 6.898], [4.494, 1.259, 5.594], [6.807, 3.462, 12.055], [9.114, 9.978, 10.084], [8.213, 4.551, 10.115], [3.061, 8.336, 9.459], [1.507, 1.675, 9.92], [4.676, 7.945, 9.656], [8.563, 2.838, 6.134], [2.938, 1.111, 12.186], [8.208, 5.837, 6.105], [6.947, 1.837, 10.108], [2.876, 1.287, 7.682], [5.615, 1.085, 12.313], [8.455, 3.114, 7.748], [5.592, 3.574, 6.0], [1.434, 5.665, 12.403], [9.53, 8.482, 6.344], [0.432, 0.506, 7.673], [6.58, 5.996, 6.057], [1.726, 0.815, 5.395], [2.15, 7.69, 10.66], [4.114, 5.325, 6.991], [0.811, 6.047, 8.684], [7.326, 1.817, 5.719], [6.058, 7.437, 10.436], [3.927, 9.447, 11.63], [4.305, 0.499, 11.547], [4.572, 8.289, 12.574], [1.43, 6.865, 7.432], [6.93, 1.891, 11.724], [1.761, 5.754, 6.281], [7.223, 4.928, 11.391], [0.482, 4.202, 10.389], [8.563, 4.352, 5.449], [3.273, 6.695, 15.29], [5.712, 1.647, 7.833], [3.816, 6.851, 12.399], [5.797, 2.002, 6.262], [9.447, 9.087, 12.506], [2.737, 7.598, 8.062], [9.898, 2.016, 5.753], [7.681, 3.696, 22.335], [9.155, 10.695, 23.72], [6.336, 3.453, 18.352], [9.156, 3.695, 23.72], [1.317, 8.945, 22.617], [6.261, 8.962, 20.329], [-0.05, 5.443, 24.087], [2.43, 7.195, 22.332], [2.659, 9.326, 16.473], [5.151, 7.197, 22.138], [8.009, 1.946, 24.148], [2.758, 5.445, 24.146], [7.679, 7.198, 22.336], [0.097, 4.636, 15.501], [5.325, 3.851, 20.009], [2.311, 1.826, 18.802], [-0.05, 8.946, 24.09], [7.376, 4.201, 15.109], [5.15, 10.695, 22.139], [5.23, 10.675, 20.047], [8.675, 10.675, 18.784], [0.135, 7.149, 19.941], [-0.096, 3.694, 22.132], [5.198, 1.945, 24.095], [2.432, 3.695, 22.332], [8.01, 8.947, 24.149], [3.904, 3.694, 23.722], [0.883, 10.704, 18.34], [6.568, 1.946, 22.624], [2.757, 1.946, 24.145], [2.39, 7.189, 19.549], [2.229, 2.132, 16.733], [6.569, 5.446, 22.622], [7.529, 1.084, 16.536], [7.432, 7.19, 19.689], [-0.312, 10.753, 20.089], [-0.099, 10.694, 22.133], [3.927, 2.441, 19.697], [-0.098, 7.196, 22.133], [8.011, 5.448, 24.147], [8.768, 5.237, 14.254], [6.566, 8.946, 22.625], [1.32, 5.443, 22.617], [9.101, 2.17, 20.264], [2.146, 9.025, 18.473], [0.25, 3.054, 16.668], [9.139, 5.754, 19.58], [3.901, 10.695, 23.723], [3.432, 10.392, 19.235], [-0.04, 1.305, 15.733], [0.971, 5.344, 20.544], [7.768, 1.983, 18.722], [1.318, 1.946, 22.616], [9.155, 7.196, 23.72], [9.002, 8.327, 20.096], [5.199, 5.444, 24.092], [1.15, 1.735, 20.482], [3.902, 7.194, 23.722], [5.154, 3.694, 22.138], [4.363, 8.167, 15.859], [4.409, 8.919, 14.018], [6.861, 6.016, 17.887], [2.757, 8.945, 24.144], [9.144, 3.2, 17.883], [-0.05, 1.946, 24.088], [6.407, 1.905, 20.475], [1.03, 9.087, 20.4], [1.044, 3.427, 18.558], [-0.357, 3.93, 19.924], [2.429, 10.695, 22.332], [7.678, 10.696, 22.336], [5.198, 8.945, 24.097], [5.926, 0.756, 18.237], [6.011, 0.797, 16.651], [3.193, 6.318, 18.54], [1.105, 6.742, 15.799], [7.754, 5.796, 12.621], [2.014, 0.541, 15.106], [0.442, 9.145, 14.663], [5.544, 9.949, 16.182], [6.53, 5.49, 20.527], [7.366, 6.991, 16.794], [4.007, 7.505, 17.9], [9.647, 8.582, 13.968], [2.269, 5.653, 17.556], [5.668, 4.304, 16.361], [5.193, 1.958, 16.103], [8.461, 9.015, 14.789], [9.353, 9.93, 16.757], [4.123, 5.289, 19.155], [7.674, 8.238, 17.653], [0.453, 7.953, 17.864], [8.606, 6.516, 16.059], [6.049, 8.134, 11.925], [6.163, 7.092, 15.824], [9.916, 7.076, 13.9]]}, "notes_on_the_results": {"known_limit": "Where our DFT code holds a lanthanide's 4f shell in the core, it uses pslibrary's PAW files with an added f projector. That projector was set by agreement with VASP, so a repeat in VASP isn't wholly independent. "}, "run_times": ["melt and quench of 2 cells with the learned potential PET-MAD, 64 runs (168 atoms): 2,090 to 5,038 s each on 4 vCPUs (AMD EPYC, Intel Xeon).", "r²SCAN relaxation in our DFT code, 128 runs (168 atoms): 156 to 801 s each on 16 vCPUs (AMD EPYC, Intel Xeon).", "HSE06 single point in our DFT code, 4 runs (168 atoms): 459 to 855 s each on 16 vCPUs (AMD EPYC, Intel Xeon)."]}